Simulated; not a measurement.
{"formula": "Ba3ZnTa2O9", "space_group": "P-3m1", "property": "large polarons", "method": {"name": "r²SCAN, by Fröhlich's model and Feynman's solution of it, from the band masses, the Born charges and the vibrations at Γ", "program": "dft", "known_error": "In our tests on six simple semiconductors and halides, the electrons' coupling lay within 20% of the value that follows from measurements in five (listed by Devreese, arXiv:cond-mat/0004497) and was half of it in CuCl (whose measured phonon we took from memory), and holes, edges of d or f bands and compounds of Pb, Bi or Po weren't tested."}, "notes": ["Spin–orbit coupling is left out. Where an edge is made of the levels of Ta, other than s levels, it can change that carrier's mass severalfold, and the other values change with the mass.", "Masses are in electron masses, at the polar phonons' energy from each band edge, and α is the Fröhlich coupling. The model leaves out short-range forces, which can trap a carrier whatever its α.", "The remaining notes are on the crystal's structure and ground state.", "In a wide-gap oxide of Ti, V, Nb, Ta, Mo or W, the gap in r²SCAN is typically 0 to 15% below the measured edge of absorption, by our tests.", "With spin–orbit coupling a gap in r²SCAN is usually too narrow, so it needn't be nearer the real one than the gap without."], "values": {"electron_frohlich_coupling": 2.74, "electron_polaron_binding_meV": 193, "electron_polaron_mass_m_e": 1.9, "hole_frohlich_coupling": null, "hole_polaron_binding_meV": null, "hole_polaron_mass_m_e": null, "mean_longitudinal_polar_phonon_meV": 68}, "structure": {"cell": {"a": 5.784, "c": 7.115}, "sites": [["Ba", "1a", 0, 0, 0], ["Ba", "2d", "1/3", "2/3", 0.3384], ["Zn", "1b", 0, 0, 0.5], ["Ta", "2d", "1/3", "2/3", 0.8245], ["O", "3e", 0.5, 0, 0], ["O", "6i", 0.1724, 0.8276, 0.6765]], "relaxed_in": "r²SCAN", "starting_structure": "a calculated one from the Materials Project"}, "ground_state": {"method": "r²SCAN", "program": "dft", "energy_above_hull_meV_per_atom": 0, "magnetic_order": "none"}, "notes_on_the_results": {"notes": ["ε∞ is 4.46 and ε₀ is 35.3, and 1/ε∞ − 1/ε₀, as a mean over directions, is 0.196. The longitudinal polar modes that screen most lie between 52 and 87 meV.", "Electrons, at Γ: the conductivity mass is 1.1, and α uses ⟨√m⟩² = 0.95. Summed over the polar modes, α is 2.74, and with a mean phonon of 68 meV the length √(ħ/2mω) is 7.7 Å. The polaron is bound by 193 meV, and its mass is 1.9.", "Holes, at A: the conductivity mass is 2.1, and α uses ⟨√m⟩² = 2.1, over 5 bands. Summed over the polar modes, α is 4.08, and with a mean phonon of 68 meV the length √(ħ/2mω) is 5.2 Å. The polaron is bound by 294 meV, and its mass is 5.6. The bands' mixing, which is left out, would make the polaron heavier. By direction and band, the masses run from about 0.38 to 40 or more, so one mass stands for them only roughly. So heavy a carrier, with so short a length, may really be a small polaron, which this model doesn't describe. Many carriers would lie further from the edge than the band was followed, so the conductivity mass and the polaron's mass are rough. The band is no ellipsoid, and by a rough estimate its warping could change the polaron's mass by over a fifth. None of these numbers for the holes counts as a value, since in r²SCAN another valley, or a flat stretch of the band, lies within 0.05 eV of their edge, and the model leaves that out.", "Each band within 0.12 eV of an edge is calculated out to 0.4 Å⁻¹ from it, and interpolated smoothly between the calculated directions. The conductivity mass is from the carriers' mean squared speed in those bands, by Boltzmann's weights. Their kT is set to two fifths of the phonons' energy, so that a parabolic band's current would be carried at that energy.", "For the coupling and the range of masses, a band is taken as a parabola in each direction, which understates α and the polaron's mass where it flattens further out. Where it doesn't reach the phonons' energy, the parabola is fitted where it comes nearest to that, and is rough. In the coupling, a split-off band counts by its Boltzmann factor at 300 K, or is left out if it's over 0.04 eV away and flat in some direction. A polaron's mass is the conductivity mass times the factor that Feynman's whole solution gives for the ellipsoid that best fits its band."]}, "run_times": {"this_property": ["r²SCAN DFPT Γ-point phonons, permittivity and Born charges with their ground state (15 atoms, 4×4×4 k-mesh, further k-points of its own for the field's response): 25 s on 16 vCPUs (AMD EPYC).", "r²SCAN single point with band energies, 2 runs (15 atoms, 4×4×4 k-mesh, bands at 56 k-points): 16 to 18 s each on 4 vCPUs (AMD EPYC).", "Together these used 8.9 vCPU-minutes."]}}